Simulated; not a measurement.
{"formula": "Ba2Sr3Zn4", "space_group": "P2_1/c", "property": "relaxed structure and formation energy", "method": {"name": "r²SCAN", "program": "dft", "known_error": "On alloys and other crystals with few anions or none in our tests, it missed measured formation enthalpies by 0.05 eV per atom and volumes by 1.5% on average. Its competing phases and elements may have used any of our builds. Put on one zero, their energies agreed within 0.13 meV per atom in nine of ten, but about one magnetic run in fifty ended in another state."}, "notes": ["A learned potential took the relaxation's first steps, and DFT finished it. No distortion of lower symmetry was looked for, except any that an order of spins or orbitals brings, so the crystal may be unstable against one.", "The hull is built from a list of measured and predicted phases of these elements, in the same method. Most of those were relaxed by a learned potential and then loosely by DFT, which in a few left the potential's cell as it was.", "The states at the Fermi level are averaged over about 0.1 eV.", "A label such as Sr1 counts that element's sites, in the structure's order.", "The formation energy is relative to bcc Ba, fcc Sr (ferromagnetic in r²SCAN, unlike the real metal; the moments lower that metal by about 8 meV per Sr atom) and hcp Zn.", "Our list of phases has no other structure of this formula, so none was compared."], "caution": "Some of these results are doubtful; see the notes after them.", "structure": {"cell": {"a": 9.196, "b": 8.565, "c": 8.539, "beta": 102.88}, "sites": [["Ba", "4e", 0.299, 0.1793, 0.3881], ["Sr", "2a", 0, 0, 0], ["Sr", "4e", 0.2671, 0.6815, 0.2438], ["Zn", "4e", 0.005, 0.603, 0.8998], ["Zn", "4e", 0.4095, 0.5188, 0.5876]], "relaxed_in": "r²SCAN", "before_relaxation": {"source": "a calculated one from the Alexandria database", "space_group": "P2_1/c", "cell": {"a": 9.119, "b": 8.634, "c": 8.636, "beta": 104.17}, "sites": [["Ba", "4e", 0.3027, 0.1765, 0.4028], ["Sr", "2a", 0, 0, 0], ["Sr", "4e", 0.2651, 0.6791, 0.2477], ["Zn", "4e", 0.005, 0.6073, 0.8961], ["Zn", "4e", 0.4133, 0.5228, 0.599]]}}, "values": {"formation_energy_eV_per_atom": -0.144, "energy_above_hull_meV_per_atom": 40, "cohesive_energy_eV_per_atom": 1.85, "band_gap_eV": 0.0, "states_at_fermi_level_per_eV_per_atom": 0.84, "unenhanced_sommerfeld_coefficient_mJ_per_K2_per_mol_of_atoms": 1.98, "density_g_per_cm3": 4.05, "volume_Å3_per_atom": 36.42, "magnetic_order": "ferromagnetic", "kind_of_order_is_decided_in_this_method": false, "net_moment_μB_per_formula_unit": 0.28, "dimensions_of_bonding": 3, "is_polar": false, "nearest_neighbours_Å": {"Zn–Zn": 2.47, "Sr–Zn": 3.25, "Ba–Zn": 3.41}, "neighbours": {"Ba": "6 Zn at 3.41 to 3.78 Å and 6 Sr at 4.10 to 4.47 Å", "Sr1": "6 Zn (2 at 3.51, 2 at 3.52 and 2 at 3.68 Å), 4 Sr (2 at 3.94 and 2 at 3.95 Å) and 4 Ba (2 at 4.10 and 2 at 4.15 Å)", "Sr2": "6 Zn at 3.25 to 3.52 Å, 2 Sr at 3.94 and 3.95 Å and 4 Ba at 4.38 to 4.47 Å [2 more Sr at 4.43 Å]", "Zn1": "1 Zn at 2.47 Å, 5 Sr (1 at 3.43, 2 at 3.51 and 2 at 3.52 Å) and 3 Ba (1 at 3.65, 1 at 3.71 and 1 at 3.78 Å)", "Zn2": "1 Zn at 2.49 Å, 4 Sr at 3.25 to 3.68 Å and 3 Ba (2 at 3.41 and 1 at 3.70 Å)"}, "lowest_mixture_of_other_formulas": [{"formula": "SrZn", "space_group": "Pnma", "share_of_atoms": 0.667, "formation_energy_eV_per_atom": -0.201, "structure_is_from": "the Materials Project"}, {"formula": "Ba2Zn", "space_group": "I4/mmm", "share_of_atoms": 0.333, "formation_energy_eV_per_atom": -0.149, "structure_is_from": "the Materials Project"}], "energy_above_that_mixture_meV_per_atom": 40}, "notes_on_the_results": {"notes": ["The relaxed crystal is itself among the listed phases, one from Alexandria.", "The magnetic order is undecided, since no order with opposed spins was tried. DFT often gives a metal weak moments that the real one lacks, so this one's may not be real."]}, "run_times": {"relaxation_and_ground_state": ["The learned potential PET-MAD, first guess at the structure, which DFT may not use (18 atoms): 13 s on 4 vCPUs (AMD EPYC).", "r²SCAN single point (18 atoms, 16 k-points, spin-polarised): 98 s on 4 vCPUs (Intel Xeon).", "r²SCAN single point, 3 runs (18 atoms, 48 k-points, light settings): from 8 s to 59 s (spin-polarised) on 16 vCPUs, summing to 1.8 min.", "r²SCAN relaxation, 3 runs (18 atoms): from 31 s (150 k-points, 4 steps) to 2.8 min (72 k-points, spin-polarised, 7 steps) on 16 vCPUs (AMD EPYC), summing to 5.0 min.", "r²SCAN single point with band energies (18 atoms, 150 k-points, bands at 126 k-points, spin-polarised): 2.6 min on 16 vCPUs (AMD EPYC).", "Together these used 2.6 vCPU-hours."]}}